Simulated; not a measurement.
{"property": "capture of carriers at a defect's level", "host": "monoclinic HfO₂", "formula": "HfO2", "space_group": "P2_1/c", "defect": "Al on a site of Hf next to N on a site of O", "symbol": "Al_Hf–N_O", "level": "(-1/-2)", "lies_on": "site 1 of O's 2 kinds (4 Hf at a mean 2.20 Å in the crystal)", "method": "Every value is calculated by DFT, and not measured, in our plane-wave PAW DFT code. Each is under its method's name: the screened hybrid HSE06; DD-r²SCAN, which is r²SCAN with a share of 1/ε∞ = 0.22 of unscreened exact exchange; the middle-range hybrid HISS; or plain r²SCAN, whose gap is too narrow. The cell has 144 sites, on r²SCAN's lattice, with one mean-value k-point and smooth cutoffs centred on 510 eV (HSE06 and HISS) and 540 eV (DD-r²SCAN and r²SCAN). Each charge's start came from a search of many sites, shapes and spins in r²SCAN and HSE06, on an earlier build. HSE06 relaxed those starts. To find two states that a downhill path joins, one charge's structure is then given the other charge and relaxed. Each method relaxed both states at those spins, and followed each along the line through the minima, with closed shells kept unpolarised. Lower electronic states were searched for at both minima's structures, and not at the other points. The points take a looser SCF tolerance than the default, which moved a test's energy by under 0.2 meV. Where the carrier leaves its orbital on the defect, the difference of the two curves is extended as a straight line. Levels have Kumagai and Oba's correction (Phys. Rev. B 89, 195205), and count from that method's own band edges. The ions beyond the cell are added, as a second vibration that a point charge displaces, to the relaxation energies, Huang–Rhys factors, light, barriers and cross-sections. Cross-sections follow Alkauskas, Yan and Van de Walle (Phys. Rev. B 90, 075202), on each method's anharmonic curves. All take HSE06's electron–phonon coupling with the bands within 26 meV of the edge, uncorrected for the cell's charge, and a point charge's Sommerfeld factor at HSE06's harmonic mean mass. That analysis is by our own code. There is no spin–orbit coupling, dispersion term, vibrational entropy or narrowing of the gap by vibrations.", "lab_check": {"result": "This kind missed most of the marks that were set before it was compared with measurements. Only its levels passed. The figures are HSE06's, mostly for Si, Ge and GaN, and no gate oxide or silicon nitride was checked.", "levels": "Passed in HSE06 and DD-r²SCAN, and missed in the other two. 55 of 57 were found, and missed by 0.13 eV on average (10% of the gap), and by up to 0.67. DD-r²SCAN's missed by 0.13, HISS's by 0.18 and r²SCAN's by 0.28. Differences within a host missed by 0.14 eV, which is 90% of their mean size, though those over 0.2 eV had the right sign in 93% of pairs. The only three in oxides (Ga₂O₃ and ZnO) were all about 0.4 eV too shallow (34 to 71% of their depth). HSE06's gaps of GaN and AlN are 8% too narrow, and the other hybrids' 5 to 16% too wide. Oxides' gaps may be further off.", "relaxation_energies": "Missed. 20 were too large by 0.17 eV on average (53% of the measured mean), as an offset and not a factor, and the other hybrids' were larger still. In GaN about 0.07 eV of that comes from how the measured ones are defined. Changes within a host were good to 28%, and those over 0.1 eV had the right sign in 96% of pairs. Ten phonon energies were 37% too low, largely as they leave out the ions beyond the cell.", "light": "Missed. All 16 energies were too low, by 0.45 eV on average (17%; DD-r²SCAN's missed by 12% and HISS's by 11%) and by up to 1.3 in ZnO, though changes over 0.2 eV within a host all had the right sign. Ten widths in GaN were within 11% on average, but their order was unreliable.", "cross_sections": "Missed badly. 30 of 44 got a value. The 16 that release under three times their relaxation energy were off by a median factor of 10, and by up to 10⁵. The other 14 were off by a median factor of about 6,000, and by up to 10¹⁰ or more, nearly all too low, as were all 7 at attractive centres.", "barriers": "Missed. The cross-sections' own had a value for only 11, which missed by 0.02 eV on average, or as much as their size. Of the 16 classical barriers on the curves, 8 were under 0.1 eV, and the rest were 0.12 to 2.3 eV. So a high barrier or a small cross-section here doesn't show that the real capture is slow."}, "known_error": "A random sample, of 69 levels of 25 defects, was repeated in HSE06 in a cell about twice as large, at one k-point. In gaps over 2 eV the levels moved by 0.3% of the gap on average, the relaxation energies by 1.5% of their mean and the barriers by 5% of theirs. In narrower gaps those were 1.3%, 7% and 27%, the last mostly in a few cases. Cross-sections typically moved under twofold, but at worst by over 10⁵ (in Ge). By the later, fuller set of those repeats, about one in nine distances between the minima, and one in seven Huang–Rhys factors, moved by 10% or more. Searching 26 crossings in all coordinates changed their barriers by about 20% of their mean, and lowered 5 by over 0.1 eV. In a small cell, VASP's HSE06 repeated 172 sums of the two relaxation energies to 0.3% of their mean in the wider gaps, and to 0.5% in the narrower. In one more it ended in another electronic state, and was 55% higher. A barrier that rests on an extended curve is rough. Searching 61 defects again, with three times the random moves, found a lower state at 7 of their 183 stable charges (4%).", "definitions": "Q is the mass-weighted distance along the straight line from the higher charge's minimum (x = 0) to the lower's (x = 1). A charge's relaxation energy is its energy at the other's structure above its own minimum. Its phonon energy is from the cell's curvature along Q about that minimum, and its Huang–Rhys factor counts the phonons in its relaxation. A barrier on the curves is the least classical energy at which the two states meet, with the carrier at its band's edge. Tunnelling or a crossing off the line can make a real activation energy far lower, and a repulsive centre's field adds to it. Marcus's is (released − λ)²/4λ, for the mean relaxation energy λ, where the two are within twofold. A capture is inverted if it releases more than the final charge's relaxation energy. Light's energies are vertical ones, between the level and that band's edge. They're given where they lie in the gap and both charges keep the carrier on the defect, and don't show that it glows. A width is at half height, for a Gaussian. It takes one vibration along the line for all those in the cell, and so is narrower than they would give wherever soft and stiff ones both take part. A cross-section is for direct capture by many phonons alone, into one final structure, and is the coefficient over √(3kT/m), with the density-of-states mass. It leaves out capture through excited or hydrogen-like states, other vibrations, Auger capture and light, so a real one can be far larger. The carrier is taken to be in its band, though many oxides trap holes by themselves. A host's atom between the sites, with an empty site beside it, has sometimes just swung aside by about 1 Å, with its bonds whole. A small v is a vacancy.", "notes_with_values_in_HSE06_unless_they_name_another_method": ["In this host HSE06 traps a hole with no defect, about 0.11 eV from its band's edge. So a defect binds one only by as much as its level is deeper than that.", "Some of these results are doubtful; see the notes after them."], "band_gap_eV": {"HSE06": 5.72, "DD-r²SCAN": 6.58, "HISS": 6.58, "r²SCAN": 4.59}, "level_above_valence_band_eV": {"HSE06": 2.08, "DD-r²SCAN": 2.62, "HISS": 2.75, "r²SCAN": 1.37}, "distance_between_the_minima_u½Å": {"HSE06": 3.0, "DD-r²SCAN": 3.13, "HISS": 3.3, "r²SCAN": 2.78}, "longest_move_of_an_atom_Å": {"HSE06": 0.17, "DD-r²SCAN": 0.18, "HISS": 0.2, "r²SCAN": 0.16}, "part_of_each_relaxation_energy_from_ions_beyond_the_cell_eV": 0.28, "states": [{"charge": -1, "net_spin_μB": 1, "structure_in_HSE06": "One Al lies on a 7-fold site of Hf, with 5 O at 1.87 to 2.37 Å and 1 N at 1.99 Å. One N lies 0.31 Å from a 4-fold site of O, with 1 Al at 1.99 Å, 3 Hf at 2.23 to 2.42 Å and 5 O at 2.59 to 2.83 Å. Those two atoms are 1.99 Å apart.", "relaxation_energy_eV": {"HSE06": 1.22, "DD-r²SCAN": 1.31, "HISS": 1.41, "r²SCAN": 1.03}, "phonon_energy_meV": {"HSE06": 29, "DD-r²SCAN": 29, "HISS": 29, "r²SCAN": 29}, "Huang_Rhys_factor": {"HSE06": 35.0, "DD-r²SCAN": 39.0, "HISS": 42.0, "r²SCAN": 29.0}}, {"charge": -2, "net_spin_μB": 0, "structure_in_HSE06": "One Al lies on a 7-fold site of Hf, with 5 O at 1.84 to 2.24 Å and 1 N at 2.01 Å. One N lies on a 4-fold site of O, with 1 Al at 2.01 Å, 3 Hf at 2.13 to 2.22 Å and 4 O at 2.63 to 2.75 Å. Those two atoms are 2.01 Å apart.", "relaxation_energy_eV": {"HSE06": 1.36, "DD-r²SCAN": 1.42, "HISS": 1.5, "r²SCAN": 1.23}, "phonon_energy_meV": {"HSE06": 33, "DD-r²SCAN": 33, "HISS": 32, "r²SCAN": 34}, "Huang_Rhys_factor": {"HSE06": 36.0, "DD-r²SCAN": 38.0, "HISS": 41.0, "r²SCAN": 32.0}}], "electron_capture": {"reaction": "Al_Hf–N_O(-1) + e⁻ → Al_Hf–N_O(-2)", "centre": "repulsive", "energy_released_eV": {"HSE06": 3.64, "DD-r²SCAN": 3.96, "HISS": 3.83, "r²SCAN": 3.21}, "Marcus's_barrier_eV": {"HSE06": 1.07, "DD-r²SCAN": 1.23, "HISS": 0.97, "r²SCAN": 0.96}, "emitted_light_eV": {"HSE06": 2.29, "DD-r²SCAN": 2.53, "HISS": 2.33, "r²SCAN": 1.98}, "its_width_at_0_K_eV": {"HSE06": 0.56, "DD-r²SCAN": 0.57, "HISS": 0.57, "r²SCAN": 0.55}, "absorbed_light_that_frees_the_carrier_eV": {"HSE06": 4.86, "DD-r²SCAN": 5.27, "HISS": 5.24, "r²SCAN": 4.25}, "direct_multiphonon_cross_section_at_300_K_cm²": {"HSE06": "under 1e-24", "DD-r²SCAN": "under 1e-24", "HISS": "under 1e-24", "r²SCAN": "under 1e-24"}, "in_HSE06": {"coupling_eV_per_u½Å": 0.015, "coupling_taken_at": "Al_Hf–N_O(-2)", "Sommerfeld_factor_at_300_K": 0.009}}, "hole_capture": {"reaction": "Al_Hf–N_O(-2) + h⁺ → Al_Hf–N_O(-1)", "centre": "attractive", "energy_released_eV": {"HSE06": 2.08, "DD-r²SCAN": 2.62, "HISS": 2.75, "r²SCAN": 1.37}, "barrier_rests_on_an_extended_curve_in": "DD-r²SCAN, HISS and r²SCAN", "barrier_on_the_curves_eV": {"r²SCAN": 0.04}, "Marcus's_barrier_eV": {"HSE06": 0.12, "DD-r²SCAN": 0.29, "HISS": 0.29, "r²SCAN": 0.01}, "emitted_light_eV": {"HSE06": 0.85, "DD-r²SCAN": 1.31, "HISS": 1.34, "r²SCAN": 0.34}, "its_width_at_0_K_eV": {"HSE06": 0.51, "DD-r²SCAN": 0.53, "HISS": 0.55}, "absorbed_light_that_frees_the_carrier_eV": {"HSE06": 3.43, "DD-r²SCAN": 4.05, "HISS": 4.24, "r²SCAN": 2.6}, "doubts_on_the_cross_section": "An attractive centre often captures much faster through its hydrogen-like states.", "direct_multiphonon_cross_section_at_300_K_cm²": {"HSE06": 8.1e-18, "DD-r²SCAN": 5.2e-20, "HISS": 7.7e-20, "r²SCAN": 3.4e-16}, "its_range_among_the_hybrids_in_decades": 2.2, "in_HSE06": {"coupling_eV_per_u½Å": 0.0009, "coupling_taken_at": "Al_Hf–N_O(-1)", "Sommerfeld_factor_at_300_K": 30.0, "coefficient_at_300_K_cm³_per_s": 5.4e-11, "cross_section_cm²": {"150 K": 6.7e-18, "450 K": 1.3e-17}, "its_activation_energy_near_300_K_eV": 0.02}}, "agreement_between_methods": {"the_level_lies": {"in the gap's lower half": "HSE06, DD-r²SCAN, HISS and r²SCAN"}, "the_lower_barrier_on_the_curves_is": {"the hole's": "HSE06, DD-r²SCAN, HISS and r²SCAN"}, "the_electron's_capture_is": {"inverted": "HSE06, DD-r²SCAN, HISS and r²SCAN"}, "the_hole's_capture_is": {"inverted": "HSE06, DD-r²SCAN, HISS and r²SCAN"}, "range_of_λ_among_the_hybrids_as_percent_of_its_mean": 12}, "atoms_in_HSE06": {"orbital_that_takes_the_carrier": "By Löwdin's projections at x = 0.5 and one k-point, which can make like atoms differ, it has 62% on N1 (mostly p), 7% on Hf3 (mostly d) and 6% on O6 (mostly p), and 1% on the half of the atoms that is furthest from the defect.", "bonds_and_near_distances_that_change_most_Å_from_-1_to_-2": ["Hf3–N1 2.418 → 2.182", "Hf2–N1 2.405 → 2.215", "O5–Al1 2.375 → 2.208", "O4–Al1 2.109 → 2.237", "Hf1–N1 2.233 → 2.128", "Hf2–O8 2.063 → 2.157"], "columns": "atom | place at x = 0, in Å from the defect's middle | move to x = 1, in Å | moments at x = 0 and 1, in μB | Bader charges likewise", "nearest_atoms": ["Al1 | 0.37 0.63 0.68 | -0.03 -0.14 -0.06 | 0.01 0.00 | 2.57 2.56", "N1 | -0.37 -0.63 -0.68 | -0.08 -0.06 -0.14 | 0.68 0.00 | -1.46 -1.92", "O1 | 1.88 -0.45 0.85 | 0.00 -0.04 0.00 | 0.01 0.00 | -1.45 -1.46", "O2 | 1.25 2.06 -0.16 | -0.01 -0.05 -0.02 | 0.00 0.00 | -1.48 -1.47", "O3 | 0.92 1.25 2.40 | -0.02 -0.02 -0.04 | 0.00 0.00 | -1.45 -1.43", "O4 | -1.30 1.67 1.43 | -0.06 0.02 0.01 | 0.00 0.00 | -1.47 -1.46", "Hf1 | -2.01 -1.89 0.15 | 0.05 0.03 -0.06 | 0.03 0.00 | 2.73 2.70", "O5 | -0.95 -0.98 1.82 | 0.05 0.06 -0.03 | 0.02 0.00 | -1.40 -1.44", "Hf2 | 0.59 -2.34 -2.07 | -0.05 0.07 0.06 | 0.02 0.00 | 2.74 2.73", "Hf3 | -1.65 0.24 -2.53 | 0.07 -0.02 0.08 | 0.06 0.00 | 2.74 2.71", "O6 | -1.12 1.77 -1.27 | -0.04 0.11 -0.03 | 0.07 0.00 | -1.35 -1.37", "O7 | -2.76 -1.28 -1.77 | -0.06 0.00 -0.02 | 0.01 0.00 | -1.37 -1.36", "O8 | 1.75 -3.89 -2.79 | -0.01 0.00 -0.01 | 0.00 0.00 | -1.36 -1.37"]}, "curves_in_HSE06": {"columns": "x | Q in u½Å | the cell's energy in eV above its own minimum, of Al_Hf–N_O(-1) | of Al_Hf–N_O(-2). Brackets mark a point that the curve leaves out, as one charge's electrons are changing their state there or before it, and a dash one that wasn't obtained.", "points": ["-1.70 | -5.10 | 2.599 | 6.754", "-1.24 | -3.73 | 1.398 | 4.845", "-0.81 | -2.43 | 0.597 | 3.267", "-0.39 | -1.16 | 0.138 | 1.991", "0.00 | 0.00 | 0.000 | 1.073", "0.25 | 0.75 | 0.058 | 0.619", "0.50 | 1.50 | 0.235 | 0.282", "0.75 | 2.25 | 0.529 | 0.073", "1.00 | 3.00 | 0.939 | 0.000", "1.35 | 4.06 | 1.676 | 0.153", "1.69 | 5.07 | (2.316) | 0.617", "2.02 | 6.07 | – | 1.419", "2.35 | 7.07 | – | 2.623"]}, "host_crystal": {"primitive_cell_Å": ["5.1136 0.0000 -0.0068", "0.0000 5.1816 0.0000", "-0.8647 0.0000 5.2237"], "supercell_matrix": [[-1, 2, -1], [1, 2, 1], [2, -1, -1]], "nearest_image_Å": 12.4, "means_over_directions_in_r²SCAN": {"optical_permittivity": 4.55, "static_permittivity": 17.6, "mean_longitudinal_optical_phonon_meV": 83}, "masses_of_one_band_and_valley_in_HSE06": {"electron": {"density_of_states": 1.6, "harmonic_mean": 1.3}, "hole": {"density_of_states": 3.1, "harmonic_mean": 2.7}}}, "notes_on_the_results": {"notes_with_values_in_HSE06_unless_they_name_another_method": ["This Al_Hf–N_O(-1) lies 0.26 eV above the lowest that was found at that charge, which lies on site 2 of O's 2 kinds (3 Hf at a mean 2.08 Å in the crystal). The level between the two charges' lowest states, which needs a change of site, is at 2.34 eV from the valence band's edge.", "Al_Hf–N_O(-1) is never the lowest charge (a negative U), by at least 0.09 eV: +2 and -2 are equal at 2.43 eV from the valence band's edge, though their lowest states and its own aren't all on one kind of site.", "In the search for starts this pair at -2 lay above its separated parts at every Fermi level, so there it isn't bound, and would last only while they can't move."]}, "run_times": ["HSE06 relaxation and search for lower electronic states in our DFT code, 4 runs (144 atoms): 30 to 52 s each on one H100.", "HSE06 in our DFT code: both charges' relaxations, the points of both curves, and the searches for lower electronic states (144 atoms): 286 s on one H100.", "HSE06 relaxation of the perfect supercell, and band edges in the primitive cell, in our DFT code (144 atoms): 19 s on one H200.", "HSE06 electron–phonon couplings with the band edges in our DFT code (144 atoms): 188 s on one H100.", "DD-r²SCAN in our DFT code: both charges' relaxations, the points of both curves, and the searches for lower electronic states (144 atoms): 341 s on one H100.", "DD-r²SCAN relaxation of the perfect supercell, and band edges in the primitive cell, in our DFT code (144 atoms): 17 s on one H200.", "HISS in our DFT code: both charges' relaxations, the points of both curves, and the searches for lower electronic states (144 atoms): 475 s on one H100.", "HISS relaxation of the perfect supercell, and band edges in the primitive cell, in our DFT code (144 atoms): 49 s on one H200.", "r²SCAN in our DFT code: both charges' relaxations, the points of both curves, and the searches for lower electronic states (144 atoms): 1,558 s on 32 vCPUs (AMD EPYC 9755).", "r²SCAN relaxation of the perfect supercell, and band edges in the primitive cell, in our DFT code (144 atoms): 20 s on 32 vCPUs (AMD EPYC)."]}